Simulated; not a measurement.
{"formula": "WIr2", "space_group": "Cmcm", "property": "optical response and colour of a metal", "method": {"name": "r²SCAN", "program": "dft", "known_error": "In our tests on 21 metals, its reflectance near 633 nm missed the measured one by 4 percentage points in the median, but by 19 to 28 in copper, TiN and AuAl₂, and in an earlier test by 38 in VN."}, "notes": ["The spectrum is that of independent particles, without local fields or spin–orbit coupling. The free electrons' damping isn't calculated, but taken as 0.1 eV. The transitions between bands are smeared by 0.1 eV, and their lifetimes, which would smooth peaks and dips, are left out.", "A reflectance is a flat surface's at normal incidence, and the colour is that of its mirror reflection in daylight. They and ε are means over polarisations. The film is free-standing and has that mean ε, and the sunlight is AM1.5G. The sphere is far smaller than the wavelength, and a value for a range is a mean over photon energy.", "The lowest plasmon is taken as the first energy at which ε₁ rises through zero with an ε₂ under 2, or under 5 if that zero is sharp. The strongest peak of energy loss can lie far higher. Over 8 eV ε₁ often grazes zero, so the plasmon can be many eV wide, and another zero could have counted. Its energy hasn't been tested against measurement."], "caution": "The crystal's structure or ground state is in some doubt; see the notes after the results.", "values": {"unscreened_plasma_energy_of_free_electrons_eV": 5.5, "least_unscreened_plasma_energy_over_polarisations_eV": 5.03, "polarisation_of_plasmon_and_onset": "along c", "lowest_plasmon_eV": 14.31, "interband_onset_eV": null, "reflectance_percent": {"450 nm": 62, "550 nm": 60, "633 nm": 61, "650 nm": 62}, "permittivity_at_633_nm": {"ε1": 1.4, "ε2": 32}, "interband_ε2": {"0.5 eV": 97, "0.75 eV": 69, "1 eV": 53, "1.25 eV": 48, "1.5 eV": 43, "2 eV": 32, "3 eV": 29, "5 eV": 14}, "colour_CIELAB": {"L*": 82, "a*": 2, "b*": -2, "C*": 3}, "sunlight_absorbed_by_an_opaque_piece_percent": 34, "daylight_through_a_10_nm_film_percent": 13, "width_of_hyperbolic_range_eV": 0.0, "absorption_of_a_small_sphere_in_water_um2_per_um3": {"400 to 700 nm": 8.0, "700 to 1350 nm": 3.1}, "mean_interband_ε2_from_800_to_2500_nm": 59}, "structure": {"cell": {"a": 3.883, "b": 11.64, "c": 3.895}, "sites": [["W", "4c", 0, 0.0885, 0.25], ["Ir", "4c", 0, 0.4203, 0.25], ["Ir", "4c", 0, 0.7485, 0.25]], "relaxed_in": "r²SCAN", "starting_structure": "a calculated one from the Alexandria database"}, "ground_state": {"method": "r²SCAN", "program": "dft", "energy_above_hull_meV_per_atom": 100, "magnetic_order": "none"}, "notes_on_the_results": {"notes": ["The free electrons' plasma energy is 5.50 eV (5.2 along a, 5.0 along b and 6.2 along c). The plasmon is given for light polarised along c, where the crystal conducts best. That polarisation's ε₁ first rises through zero at 2.28 eV, but with an ε₂ of 27 that is too damped to count as a plasmon. The lowest zero that is sharp, or has little loss, is the plasmon at 14.31 eV.", "For light polarised along c, the ε₂ of the transitions between bands is already over 1 at 0.3 eV, the lowest energy that is looked at, so no onset is given. A clear window, in which it stays under 1 just above the plasmon, is looked for only where the plasmon lies under 5 eV.", "At 633 nm, by axis, ε is 10 + 32i along a, −2.8 + 34i along b and −3.2 + 30i along c. Depending on the polarisation, it reflects 57% along a, 63% along b and 62% along c, a contrast of 6 points.", "The absorption of a small sphere of it in water has no strong, clear peak between 0.5 and 5 eV, but rises to 34 μm² per μm³ by 5 eV. The sphere's plasmon needs ε₁ near −3.5 and a small ε₂.", "From 0.94 eV to 2.28 eV, ε₁ is negative for one polarisation and positive for another, and that is the widest of several such stretches. But to count as hyperbolic it has to be larger in size than ε₂ in both, and no such range is 0.05 eV wide. Within that stretch it comes nearest at 1.25 eV, where ε is 4.1 + 43i along a, 12 + 55i along b and −27 + 49i along c.", "The remaining notes are on the crystal's structure and ground state.", "The crystal lies 100 meV per atom above another structure of this formula, one from Alexandria in space group Pnma."]}, "run_times": {"this_property": ["r²SCAN single point with independent-particle optics (6 atoms, 648 k-points, 324-point k-mesh for the optics, 108 bands, k·p interpolation between the k-points): 2.3 min on 4 vCPUs (Intel Xeon)."]}}